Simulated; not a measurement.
{"formula": "Cu2GeTe3", "space_group": "Cc", "property": "plasma frequency and Fermi velocity", "method": {"name": "r²SCAN+rVV10", "program": "The DFT code and BoltzTraP2 26.3.1", "known_error": "In our tests on 28 metals, its plasma frequencies missed the measured ones by 13% in the median and were mostly too high, most of all in the magnets Fe and FeSn, at 1.7 and 2.6 times the measured."}, "notes": ["BoltzTraP2 interpolated the bands from 1550 irreducible k-points. The sums over the Fermi surface are at 300 K, without spin–orbit coupling. The plasma frequency is Drude's, unscreened. All electrons are taken to have one mean free path λ, which isn't calculated. Correlations that make electrons heavier are left out.", "The remaining notes are on the crystal's structure and ground state.", "r²SCAN+rVV10 puts Cu's and Ag's filled d levels too high, so such a compound's gap is typically 0.6 to 1.1 eV too narrow, and can close."], "caution": "Some of these results are doubtful; see the notes after them.", "structure": {"cell": {"a": 7.274, "b": 12.623, "c": 7.308, "beta": 109.35}, "sites": [["Cu", "4a", 0, 0.0837, 0], ["Cu", "4a", 0.0141, 0.2515, 0.5046], ["Ge", "4a", 0.0197, 0.4135, 0.0179], ["Te", "4a", 0.3741, 0.0887, 0.1259], ["Te", "4a", 0.3831, 0.2541, 0.6373], ["Te", "4a", 0.3995, 0.4152, 0.1312]], "relaxed_in": "r²SCAN+rVV10", "starting_structure": "a calculated one from the Open Quantum Materials Database"}, "values": {"plasma_frequency_eV": 0.86, "rms_fermi_velocity_1e5_m_per_s": 3.44, "resistivity_times_mean_free_path_1e-16_ohm_m2": 238, "lowest_plasma_frequency_eV": 0.6, "highest_plasma_frequency_eV": 1.16, "resistivity_times_mean_free_path_along_best_axis_1e-16_ohm_m2": 138, "resistivity_times_mean_free_path_along_worst_axis_1e-16_ohm_m2": 432}, "ground_state": {"method": "r²SCAN+rVV10", "program": "dft", "energy_above_hull_meV_per_atom": 17, "magnetic_order": "none"}, "notes_on_the_results": {"notes": ["The plasma frequency is 1.16 eV at 8° from the normal to the ab plane, 0.72 at 8° from a and 0.60 along b, with a root mean square of 0.86. On their own k-mesh, these sums have 0.064 states per eV and atom at the Fermi level.", "The resistivity times λ is 138 × 10⁻¹⁶ Ω m² at 7° from the normal to the ab plane, 330 at 7° from a and 432 along b, with a harmonic mean of 238.", "In this method it has few carriers, whose number rests on a slight overlap of the bands, so these figures are only rough."]}, "run_times": {"this_property": ["r²SCAN+rVV10 single point with band energies, 8 runs (12 atoms, 160 k-points): from 25 s (bands at 88 k-points) to 84 s (bands at 775 k-points) on 16 vCPUs (AMD EPYC), summing to 7.6 min.", "BoltzTraP2, band interpolation and Boltzmann transport, 4 runs (12 atoms, 5 bands): from 2 s (205 irreducible k-points) to 16 s (1,550 irreducible k-points) on 4 vCPUs (Intel Xeon), summing to 24 s.", "Together these used 2.0 vCPU-hours."]}}